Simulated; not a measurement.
{"subject": "Diffusion of one Zr adatom on monolayer 1T-PtSe₂", "series": ["Adatoms on monolayer 1T-PtSe₂, in which the adatom changes", "Zr adatoms on free-standing monolayers, in which the monolayer changes"], "substrate": "The cell has Pt₁₆Se₃₂ and one adatom, in 14.74 × 14.74 Å at 60°, and is 18.2 Å high. The sheet is free-standing, with no atom held, and its unstrained r²SCAN+rVV10 lattice constant is 3.684 Å. The clean slab was relaxed in each semilocal method, also from one random shake, which found nothing lower by over 0.02 eV.", "method": {"r²SCAN+rVV10": "Plane-wave PAW in the DFT code, with a cutoff of 570 eV (the middle of a smooth one), 2 × 2 k-points centred on Γ, Gaussian smearing of 0.01 eV extrapolated to zero, and a dipole correction. Spin is collinear, with a free moment. Each site and saddle is converged to 0.03 eV/Å on DFT's own forces, and each saddle's DFT curvature along its path is negative or nearly zero, unless a doubt says otherwise. Forces had an SCF tolerance of 1e-6 eV an atom, which is looser than the default. Each energy had the default, and the program's search for lower electronic states.", "rev-vdW-DF2": "Converged in the same way at its own lattice constant (+0.9%), with a cutoff of 420 eV. Its points began at r²SCAN+rVV10's, and it had no search of its own for other sites or paths.", "PBEsol": "Converged in the same way at its own lattice constant (+0.4%), with a cutoff of 420 eV. Its points began at r²SCAN+rVV10's, and it had no search of its own for other sites or paths.", "HSE06+D3(BJ)": "Single points on r²SCAN+rVV10's structures, at 420 eV, with the search for lower electronic states. D3 has its published weights, under which its coefficients can jump along a path, so the barriers are HSE06's without it. Only each route's highest saddle was repeated.", "search": "The learned potential PET-MAD-S v1.6.0, corrected to this case's 13 r²SCAN+rVV10 points, proposed the structures. From 8 unlike places it found 5 sites and traced 20 paths between sites. Exchange with the surface's atoms isn't covered. Every energy here is DFT's, but which sites a saddle joins, and the stability of each point in other directions, rest on that corrected potential.", "left_out": "The energies have no zero-point or thermal part, and no spin–orbit coupling. The cell is neutral, and the surface has no defects but those named."}, "known_errors": ["Against 87 measured barriers on flat faces, mostly of metals, r²SCAN+rVV10's median error is 26% (0.08 eV), more often too high than too low, which misses our mark of 20%. Between cases that share an adatom or a substrate and differ by over 0.1 eV, it has the right order in 169 of 186 pairs, with a mean error of 47% of the mean difference. The measurements have errors too, and those of different laboratories sometimes differ severalfold. Only 9 of them aren't on metals (Ge(001), Si(001), TiO2(110), graphene), and there the median error is 31% (0.09 eV), or 26% in PBEsol.", "Against 26 measured adsorption energies of metal atoms, nearly all on metals, r²SCAN+rVV10's median error is 26% (0.53 eV; always guessing the measured median gives 15%), and it binds too strongly in 21. That misses our mark of 10%.", "A harder search from other starts, begun on another potential, was made for 10 random cases of this sort. It changed 1 of 8 barriers by over 0.03 eV (+0.03 eV), and 1 more had a value in only one of the searches. Rearranged structures are only met by chance, and it met one over 0.1 eV below the usual search's lowest in none of those cases. In one its lowest site was 0.4 eV (15%) higher.", "In 5 random cases on sheets, a wider cell changed barriers by a mean of 0.01 eV (2% of their mean size) and at most 0.02 eV, and adsorption energies by a mean of 0.03 eV (1% of their mean size) and at most 0.08 eV. In 1 case the larger cell gave no barrier."], "meanings": "An adsorption energy is from the clean slab and the free atom, and is negative where the atom binds. A barrier for hopping is the highest saddle on the lowest route that was found from the adatom's lowest site to a copy of it, less that site's energy. A structure counts as rearranged, and not as a site, if an atom of the slab has left its place, or if the adatom lies over 2 Å below where it would touch the slab from above (by covalent radii).", "doubts": ["Some of these results are doubtful; see the notes after them."], "energies_eV": {"adsorption energy": {"r²SCAN+rVV10": -5.262, "rev-vdW-DF2": -5.693, "PBEsol": -6.053, "HSE06+D3(BJ)": -5.786}, "adsorption energy in the rearranged structure": {"r²SCAN+rVV10": -7.237}}, "not_found": ["r²SCAN+rVV10 has no barrier for hopping in the easiest direction, as the paths that were tried lead down into a rearranged structure."], "agreement_between_methods": ["The adsorption energy spans 0.791 eV among these 4 methods, or 14% of their mean size.", "They agree on the sign of each energy that more than one of them gives."], "sites_and_saddles_in_r²SCAN+rVV10": {"lowest site": {"nearest_neighbours_A": "1 Se at 2.55, 1 Pt at 2.57, 2 Se at 2.65, 1 Se at 2.67, 1 Pt at 2.67, 1 Pt at 2.93", "height_over_the_clean_slab's_outermost_atom_A": 0.31, "most_displaced_atom_of_the_slab": "Se, by 1.07 Å, with its neighbours 1 Pt at 2.51, 1 Zr at 2.55, 1 Pt at 2.58 Å", "adatom's_Bader_charge_e": 1.88, "adatom's_Hirshfeld_moment_muB": 0.0, "highest_filled_and_lowest_empty_level_at_the_sampled_k_points_from_the_vacuum_eV": {"r²SCAN+rVV10": [-4.88, -4.42], "HSE06+D3(BJ)": [-5.09, -4.19]}, "atoms_around_the_adatom_A": "Zr 0.00 0.00 0.00; Se -2.41 -0.79 0.25; Pt -1.84 1.06 -1.45; Se 0.93 2.47 0.27; Se 2.40 -1.13 -0.16; Se 0.24 0.10 -2.65; Pt 0.46 -2.12 -1.56; Pt 2.29 1.13 -1.43"}, "rearranged structure": {"energy_over_the_lowest_site_eV": -1.975, "place": "beneath the surface", "nearest_neighbours_A": "1 Pt at 2.51, 2 Se at 2.59, 1 Se at 2.63, 1 Se at 2.75", "height_over_the_clean_slab's_outermost_atom_A": -1.04, "most_displaced_atom_of_the_slab": "Pt, by 2.08 Å, with its neighbours 2 Se at 2.37, 1 Zr at 2.51 Å", "adatom's_Bader_charge_e": 1.99, "adatom's_Hirshfeld_moment_muB": 0.0, "highest_filled_and_lowest_empty_level_at_the_sampled_k_points_from_the_vacuum_eV": {"r²SCAN+rVV10": [-5.54, -4.61]}, "atoms_around_the_adatom_A": "Zr 0.00 0.00 0.00; Pt 0.00 -1.15 -2.23; Se 2.09 0.75 1.32; Se -2.09 0.75 1.32; Se 0.00 1.99 -1.73; Se 0.00 -2.55 1.05; Pt 1.85 2.80 -0.18; Pt -1.85 2.80 -0.18; Se 2.29 -1.66 -1.93; Se -2.29 -1.67 -1.93; Pt 3.72 -0.39 -0.27; Pt -3.72 -0.39 -0.27; Se 0.00 3.88 1.14; Pt 1.88 -3.58 -0.31; Pt -1.88 -3.58 -0.31"}}, "clean_surface": {"band_edges_on_a_Γ_centred_3x3_mesh_from_the_vacuum_eV": {"r²SCAN+rVV10": [-5.95, -4.36], "HSE06+D3(BJ)": [-6.08, -4.12]}, "the_same_at_the_k_points_of_the_adatom's_runs,_which_can_miss_the_edges": {"r²SCAN+rVV10": [-5.95, -4.35], "HSE06+D3(BJ)": [-6.08, -4.12]}}, "free_atom": {"moment_muB": {"r²SCAN+rVV10": 4.0, "rev-vdW-DF2": 2.0, "PBEsol": 4.0, "HSE06+D3(BJ)": 4.0}, "note": "Each is that method's lowest state, while the real atom has 2 unpaired electrons (by ASE's table)."}, "notes_on_the_results": {"doubts": ["The search met a structure in which the atom has gone beneath the surface, or displaced or reacted with its atoms, and which is 1.98 eV lower in r²SCAN+rVV10. So any barriers are those of a metastable adatom, and the barrier to that structure, which wasn't calculated, may be lower."]}, "run_times": ["r²SCAN+rVV10 scan of a sheet's lattice constant in the DFT code (3 atoms): 21 s on 8 vCPUs (AMD EPYC).", "r²SCAN+rVV10 relaxation of a clean slab (48 atoms): 189 s on 16 vCPUs (AMD EPYC).", "search for sites and paths on the learned potential PET-MAD-S v1.6.0 (49 atoms): 256 s on 8 vCPUs (AMD EPYC).", "r²SCAN+rVV10 single points that steer the search in the DFT code, 2 runs (49 atoms): 13 to 21 s each on one H100.", "search for sites and paths on the learned potential PET-MAD-S v1.6.0, corrected to the DFT points so far, 3 runs (49 atoms): 1,549 to 5,773 s each on 8 vCPUs (AMD EPYC, Intel Xeon).", "search for sites and paths on the learned potential PET-MAD-S v1.6.0, corrected to the DFT points so far (49 atoms): 1,507 s on 16 vCPUs (Intel Xeon).", "r²SCAN+rVV10 points that settle a minimum, and its search for lower states, in the DFT code, 3 runs (49 atoms): 41 to 60 s each on one H100.", "r²SCAN+rVV10 single point of a clean slab, with the search for lower states, in the DFT code (48 atoms): 529 s on 16 vCPUs (Intel Xeon).", "r²SCAN+rVV10 states of a free atom in the DFT code (1 atoms): 752 s on 8 vCPUs (AMD EPYC).", "r²SCAN+rVV10 single point of a clean slab, for its band edges, in the DFT code (48 atoms): 19 s on 32 vCPUs (Intel Xeon).", "rev-vdW-DF2 scan of a sheet's lattice constant in the DFT code (3 atoms): 20 s on 8 vCPUs (AMD EPYC).", "rev-vdW-DF2 relaxation of a clean slab, 2 runs (48 atoms): 35 to 145 s each on 16 vCPUs (Intel Xeon, Intel Xeon Platinum 8488C).", "rev-vdW-DF2 single point of a clean slab, with the search for lower states, in the DFT code (48 atoms): 95 s on 16 vCPUs (Intel Xeon).", "rev-vdW-DF2 states of a free atom in the DFT code (1 atoms): 60 s on 8 vCPUs (AMD EPYC).", "rev-vdW-DF2 points that settle a minimum, and its search for lower states, in the DFT code (49 atoms): 34 s on one H100.", "PBEsol scan of a sheet's lattice constant in the DFT code (3 atoms): 13 s on 8 vCPUs (AMD EPYC).", "PBEsol relaxation of a clean slab, 2 runs (48 atoms): 21 to 378 s each on 16 vCPUs (AMD EPYC, Intel Xeon).", "PBEsol single point of a clean slab, with the search for lower states, in the DFT code (48 atoms): 104 s on 16 vCPUs (Intel Xeon).", "PBEsol states of a free atom in the DFT code (1 atoms): 100 s on 8 vCPUs (AMD EPYC).", "PBEsol points that settle a minimum, and its search for lower states, in the DFT code (49 atoms): 29 s on one H100.", "HSE06+D3(BJ) single point of a clean slab, with the search for lower states, in the DFT code (48 atoms): 36 s on one H100.", "HSE06+D3(BJ) states of a free atom in the DFT code (1 atoms): 517 s on 8 vCPUs (AMD EPYC).", "HSE06+D3(BJ) single point of a clean slab, for its band edges, in the DFT code (48 atoms): 9 s on one H100.", "HSE06+D3(BJ) single points, with the search for lower states, in the DFT code (49 atoms): 32 s on one H100."]}